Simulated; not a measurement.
{"formula": "Cs7Fe4S8", "space_group": "Cc", "property": "band gap", "method": {"name": "HSE06, without phonons or spin–orbit coupling", "program": "dft", "known_error": "In our tests on 44 magnetic insulators of 3d metals, HSE06 missed the measured gap, mostly an edge of absorption, by 0.7 eV on average, and was usually too wide."}, "notes": ["The least direct gap is taken within one spin.", "HSE06 can open a false gap in a magnetic chalcogenide, pnictide or intermetallic compound of V, Cr, Fe, Co or Ni that is really a metal, or make a real gap far too wide: in one of our tests three times the measured one.", "Coordinates of k are in the reciprocal axes of the conventional cell.", "The remaining notes are on the crystal's structure and ground state.", "r²SCAN's large moments can open a gap in a chalcogenide or pnictide of Fe, Co or Ni that is really a metal, as FeSe is, though a real gap may also be over twice as wide.", "r²SCAN+rVV10 can choose the wrong magnetic order, or give one to a crystal that really has none.", "r²SCAN puts the magnetic metals Cr, Fe and Co too low in energy beside many of their compounds, so this crystal's energy above the hull may be too high."], "caution": "The crystal's structure or ground state is in some doubt; see the notes after the results.", "structure": {"cell": {"a": 18.727, "b": 8.528, "c": 16.646, "beta": 117.3}, "sites": [["Cs", "4a", 0, 0.2264, 0], ["Cs", "4a", 0.0097, 0.228, 0.2355], ["Cs", "4a", 0.0116, 0.2546, 0.4739], ["Cs", "4a", 0.2466, 0.243, 0.0972], ["Cs", "4a", 0.2548, 0.2454, 0.3483], ["Cs", "4a", 0.2719, 0.2445, 0.6268], ["Cs", "4a", 0.2778, 0.2617, 0.8783], ["Fe", "4a", 0.0654, 0.1562, 0.7078], ["Fe", "4a", 0.0734, 0.3873, 0.8312], ["Fe", "4a", 0.453, 0.1276, 0.151], ["Fe", "4a", 0.4537, 0.3443, 0.2613], ["S", "4a", 0.0902, 0.4226, 0.7041], ["S", "4a", 0.0913, 0.1248, 0.8587], ["S", "4a", 0.1435, 0.0033, 0.6706], ["S", "4a", 0.1523, 0.4628, 0.4417], ["S", "4a", 0.3729, 0.0253, 0.5351], ["S", "4a", 0.378, 0.4995, 0.3009], ["S", "4a", 0.4277, 0.395, 0.1104], ["S", "4a", 0.4382, 0.078, 0.2817]], "relaxed_in": "r²SCAN+rVV10", "starting_structure": "a calculated one from the Materials Project"}, "values": {"band_gap_eV": 1.88, "gap_type": "between opposite spins", "valence_top_at": "zone-boundary point k = (0.5, 0.5, −0.5)", "conduction_bottom_at": "zone-boundary point k = (0.5, 0.5, −0.5)", "least_direct_gap_eV": 2.25, "least_direct_gap_at": "zone-boundary point k = (1, 0, 0)"}, "ground_state": {"method": "r²SCAN+rVV10", "program": "dft", "energy_above_hull_meV_per_atom": 4, "band_gap_eV": 0.81, "magnetic_order": "ferrimagnetic", "kind_of_order_is_decided_in_this_method": false}, "notes_on_the_results": {"notes": ["The valence top is in the minority spin, and the conduction bottom in the other.", "The remaining notes are on the crystal's structure and ground state.", "The crystal's relaxation began in space group C2/c with 38 atoms in the primitive cell, and didn't keep that symmetry.", "The magnetic order is undecided, since the lowest states are too close to rank with confidence."]}, "run_times": {"this_property": ["HSE06 single point with band energies (38 atoms, 4 k-points, bands at 5 k-points, spin-polarised): 2.4 min on 32 vCPUs (AMD EPYC)."]}}